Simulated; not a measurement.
{"molecule": "Ta(SH)5", "what": "The cross section and rate for the ionisation of pentakis(sulfanyl)tantalum by electrons, with its polarisability, in the gas", "formula": "H5S5Ta", "ligands": {"SH": "sulfanyl"}, "about": "Each species is calculated as one molecule in vacuum, in its lowest form found. Molecules are chosen to fill series, and some have never been made.", "series": ["The ions of TaX5, in the gas", "The ions of Ta(SH)ₙ, in the gas"], "method": {"structure": "The lowest form found of the neutral, a singlet, from starts that the learned potential OrbMol-v2 proposed. It was relaxed in ωB97X-D3(BJ), in PySCF.", "cross_section": "The binary-encounter-Bethe (BEB) model of Kim and Rudd (Phys. Rev. A 50, 3954), a formula with no fitted constant, on the binding and kinetic energies of Hartree–Fock orbitals from PySCF 2.15.1. Those are in def2-TZVP. The level with the largest share (89%) of the orbital that ωB97X-D3(BJ)'s ion lacks is moved to ωB97M-V's vertical ionisation energy, as is any that lies above that, and the others keep Hartree–Fock's energies, which are often too deep. The rates depend strongly on those levels, so they're rougher than the peak. It's the total over all the ions that a collision gives, but leaves out excitation followed by autoionisation. Orbitals of like energies are listed together. Atoms beyond Ne have that basis uncontracted, and SBKJC core potentials, after Huo and Kim (Chem. Phys. Lett. 319, 576). Ionisation from those cores is left out.", "on_G₀W₀'s_levels": "The same sum, on ωB97X-D3(BJ)'s orbitals in that basis, with their binding energies from PySCF's G₀W₀ (density-fitted, by analytic continuation), and with no level moved. Each estimates a band of the photoelectron spectrum, without spin–orbit coupling, though beyond about 20 eV a real band often breaks up into satellites. Levels that DFT puts deeper than 40 eV only keep DFT's energies, and are marked so. A level's make-up is Löwdin's, in the free atoms' orbitals.", "dipole_and_polarisability": "ωB97M-V without its VV10 term, in PySCF, with all electrons in x2c-TZVPPall and diffuse functions. The polarisability is the electronic part alone, from the dipole in small static fields."}, "checks_against_measurements": ["On 1 measured peak cross section of a transition metal's compound, BEB on Hartree–Fock's levels is off by 0.30 Å² (2.0%), but that is too few to judge. BEB on G₀W₀'s levels is off by 9.7%.", "The rates, and the cross sections away from the peak, aren't checked.", "On 23 measured first photoelectron bands of transition metals' compounds (mostly closed shells), G₀W₀ is off by a mean of 0.25 eV (2.6%) and at most 0.7 eV, which passes the limit of 5% that was set beforehand. Their deeper levels aren't checked.", "On 16 measured polarisabilities (of hydrides, halides, three metallocenes and OsO4), ωB97M-V is off by a mean of 0.31 Å³ (3.6%), which passes the limit of 6% that was set beforehand, as do its trends. It had no case like this one, so this counts as unchecked."], "vertical_ionisation_energy_eV": {"ωB97M-V": 9.44, "PBE0-D3(BJ)": 9.07, "r²SCAN-D4": 8.89, "B2GP-PLYP-D3(BJ)": 9.33, "CCSD(T)": 9.36}, "Hartree–Fock_orbitals_[binding_eV,kinetic_eV,electrons]": [[10.1, 19.1, 2, "moved to the ionisation energy"], [10.5, 19.6, 2], [10.9, 19.5, 4], [11.2, 20.1, 2], [11.5, 20.1, 2], [12.4, 20.1, 2], [12.8, 22.7, 2], [13.1, 22.3, 2], [13.4, 19.7, 2], [15.0, 20.1, 2], [15.5, 19.3, 4], [16.1, 18.3, 4], [26.1, 13.1, 6], [26.6, 13.1, 2], [27.2, 11.2, 2], [52.3, 46.6, 6], [91.3, 36.1, 2]], "BEB_cross_section_Å²": {"10 eV": 0.112, "12 eV": 1.23, "15 eV": 4.51, "20 eV": 10.4, "30 eV": 17.6, "50 eV": 22.6, "70 eV": 23.0, "100 eV": 21.7, "200 eV": 16.4, "500 eV": 9.25, "1000 eV": 5.52}, "its_peak": {"eV": 64, "Å²": 23.1}, "BEB_rate_coefficient_for_Maxwellian_electrons_m³_per_s": {"kT = 2 eV": {"value": 7.1e-16, "with_the_methods'_highest_and_lowest_ionisation_energies": [7.1e-16, 8.1e-16]}, "kT = 3 eV": {"value": 5.8e-15, "with_the_methods'_highest_and_lowest_ionisation_energies": [5.8e-15, 6.3e-15]}, "kT = 5 eV": {"value": 3.7e-14, "with_the_methods'_highest_and_lowest_ionisation_energies": [3.7e-14, 3.8e-14]}, "kT = 10 eV": {"value": 1.8e-13, "with_the_methods'_highest_and_lowest_ionisation_energies": [1.8e-13, 1.8e-13]}}, "on_G₀W₀'s_levels": {"G₀W₀_levels_[binding_eV,kinetic_eV,electrons,make-up]": [[9.5, 19.4, 2, "98% S 3p"], [9.9, 20.4, 2, "87% S 3p"], [10.2, 20.1, 4, "92% S 3p"], [10.4, 20.6, 2, "91% S 3p"], [10.7, 20.4, 2, "83% S 3p"], [11.4, 20.5, 2, "73% S 3p, 21% Ta 5d"], [11.7, 23.5, 2, "66% S 3p, 28% Ta 5d"], [11.9, 22.8, 2, "71% S 3p"], [12.3, 20.0, 2, "73% S 3p"], [13.8, 20.2, 2, "60% S 3p, 23% H 1s"], [14.3, 19.4, 4, "60% S 3p, 24% H 1s"], [14.8, 18.2, 4, "55% S 3p, 22% H 1s"], [22.1, 13.2, 6, "73% S 3s"], [22.5, 13.2, 2, "73% S 3s"], [23.1, 11.2, 2, "65% S 3s"], [47.0, 46.5, 6, "98% Ta 5p", "DFT's"], [81.6, 36.6, 2, "97% Ta 5s", "DFT's"]], "BEB_cross_section_Å²": {"10 eV": 0.118, "12 eV": 2.03, "15 eV": 6.3, "20 eV": 13.0, "30 eV": 21.2, "50 eV": 26.2, "70 eV": 26.4, "100 eV": 24.6, "200 eV": 18.4, "500 eV": 10.3, "1000 eV": 6.1}, "its_peak": {"eV": 60, "Å²": 26.6}, "BEB_rate_coefficient_for_Maxwellian_electrons_m³_per_s": {"kT = 2 eV": 1e-15, "kT = 3 eV": 8e-15, "kT = 5 eV": 4.7e-14, "kT = 10 eV": 2.2e-13}, "agreement": "Its first level, at 9.51 eV, is 1% above ωB97M-V's vertical ionisation energy. Its peak is 15% above that on Hartree–Fock's levels, and its rate at kT = 3 eV is 37% above theirs."}, "in_ωB97M-V": {"dipole_moment_D": 1.93, "mean_polarisability_Å³": 23.7}, "atoms_in_ωB97X-D3(BJ)_Å": "Ta 0.000 0.000 0.000; S -0.225 0.419 -2.302; H -0.972 -0.679 -2.500; S -1.975 -1.250 0.502; H -2.815 -0.310 0.039; S 2.061 1.141 0.326; H 2.690 0.481 -0.661; S 1.172 -1.982 0.586; H 0.237 -2.883 0.254; S -0.913 1.635 1.463; H -0.095 2.656 1.173", "run_times": ["ωB97X-D3(BJ) relaxations of a neutral species, with its vibrations, and its single points in four functionals and with spin–orbit coupling, and its ions at that structure, its Hartree–Fock orbitals and its dipole in small fields, in PySCF (11 atoms): 2,126 s on 8 vCPUs (AMD EPYC).", "ωB97X-D3(BJ) single points of a neutral and its cation, with the neutral's Hartree–Fock orbitals and G0W0 levels, in PySCF (11 atoms): 154 s on 8 vCPUs (AMD EPYC)."]}